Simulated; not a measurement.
{"step": "Hf(N(CH3)2)4(NH2)* → Hf(HN(CH3)2)(N(CH3)2)3(NH)*", "face": "HfN(100)", "about": "Part of a network of reactions for the thermal atomic layer deposition of HfN on itself. The slab was cut from the crystal at rev-vdW-DF2's lattice (a = 4.529 Å), and is 6.9 Å thick, with its lowest 50% of atoms held and Hf and N outermost. In rev-vdW-DF2 it had the lowest surface energy of 6 endings with the film's own formula, of 6 low-index faces that aren't polar, each in its smallest cell. In rev-vdW-DF2's tests of this slab with Cl, CO and an adatom, a finer k-mesh than the energies' moved an energy of adsorption by up to 0.02 eV (1.1%), a wider cell (where the site was the same) by 0.01 eV (0.6%), and more held layers by 0.07 eV (3.0%), where the percentages are of those energies' mean size. Its low work function can bring the program's warning of density in the vacuum, but 7.5 Å more vacuum moved the energies of NH₃, NH₂ and Br by at most 0.001 eV (0.1% of their binding). Vibrations are taken on a rigid slab, so by the reduced mass the stretch of a bond to one of its N, other than H's, can be a quarter or more too low.", "method": "Plane-wave PAW DFT in our DFT code. rev-vdW-DF2 made the structures and vibrations, from starts that learned potentials proposed, and r²SCAN+rVV10, optB88-vdW and RPBE are single points on those structures. optB88-vdW is close kin to rev-vdW-DF2, so their agreement shows little, and RPBE has no dispersion, so it binds large fragments too weakly. A star marks what is adsorbed. Each fragment is alone in its cell on a clean face, where a film that grows is crowded and rough. Energies are electronic, with no zero-point energy unless they say so. The slab is Hf60N60, with its lowest 60 atoms held, in a cell of 1.54 nm² by 27.5 Å, with a dipole correction. Its k-mesh is 2×2 shifted for structures and 3×3 shifted for energies, which are extrapolated from a Gaussian smearing of 0.2 eV. Each energy had a search for lower electronic states. rev-vdW-DF2's also tested for a magnet, and the other methods have spin only where it found one. Wavenumbers are with the slab held still, so by the reduced mass the stretch of a bond to one of its atoms is too low, by up to about half where that atom is much the lighter. Reactants and products are each at their lowest found, and apart, from runs that aren't among those timed here. Atoms count as bonded within 1.22 times the sum of their covalent radii plus 0.1 Å, and hollows of different stacking aren't told apart.", "search": "The learned potential PET-MAD began 18 scans and 40 guesses with the bonds half made, and refined the lowest, which it also tried at 24 other places. Another learned potential climbed from 32 copies of the lowest tops. DFT tried 2 of the lowest paths, and a lower one may exist. Moves between sites and conformers are taken to be faster than the step. One calculator jumped between all these structures, which is the likely cause of any warning on its trajectory's energy.", "known_errors": ["Against 15 barriers of small molecules on Ru, Rh, Ir and NiAl, derived from measurements (three are those of functionals that match molecular beams, one of them RPBE), the mean absolute error was 0.41 eV (46% of the mean size) in rev-vdW-DF2, 0.50 (55%) in r²SCAN+rVV10, 0.35 (39%) in optB88-vdW and 0.16 (18%) in RPBE. On average rev-vdW-DF2 put the 7 from the gas 0.56 eV (77%) too low, the 5 splittings on the surface 0.29 eV (31%) too low and the 3 recombinations 0.28 eV (22%) too high. In rev-vdW-DF2, 29 differences between them of over 0.2 eV (0.87 on average) were 58% off, and 86% had the right sign. So rev-vdW-DF2 missed our pass mark (0.2 eV and 25%, with differences under 50% off and 85% right in sign). RPBE met it. Trends between faces are barely tested. No measured case had a halogen, a precursor or a large ligand, or was on Mo or a silicide.", "In all 26 whole reactions that were checked against tabulated enthalpies (of metal halides, carbonyls and RuO₄), all four methods put the way from the gaseous precursor to the film too far uphill, by a mean 1.6 to 1.9 eV a molecule (47% to 57% of the mean size). Their spread doesn't show this error, and how it's shared among the steps is unknown.", "A random 162 steps were searched again on PET-MAD alone, about three times as hard and from another seed. In rev-vdW-DF2 its top was over 0.1 eV lower (about 14% of a typical barrier) in 24, and that much higher in 11. Only 10 of the lower ones were converged saddles that lead to the products, and those were at most 0.5 eV lower.", "As a test of the program alone, VASP made r²SCAN+rVV10 single points on the same structures for 1099 steps of smaller fragments without spin. Its barriers differed from our DFT code's by a mean 0.004 eV (0.6% of their mean size), and by at most 0.03."], "outcome": "The top is a saddle that was converged on DFT's forces, with a negative curvature along its mode. DFT relaxations from its two sides gave the structures before and after it. Those could stop at 0.05 eV/Å, so either may be a shelf and no true minimum.", "top_above_the_reactants_eV": {"rev-vdW-DF2": 1.13, "r²SCAN+rVV10": 1.16, "optB88-vdW": 1.2, "RPBE": 1.23, "range": "0.10 eV, 8% of their mean size (0.07 eV without RPBE)"}, "reaction_energy_eV": {"rev-vdW-DF2": 0.09, "r²SCAN+rVV10": 0.14, "optB88-vdW": 0.1, "RPBE": 0.08, "range": "0.06 eV, 59% of their mean size (0.05 eV without RPBE)", "signs": "agree"}, "rates": {"about": "By transition-state theory, at kT/h over the highest in free energy of the top and the two sides, with no tunnelling, diffusion or count of equivalent paths. Where two fragments meet, a constant is per site, and is to be multiplied by both coverages. The adsorbate's atoms vibrate harmonically on a rigid slab, with imaginary modes and those under 50 cm⁻¹ raised to that, which understates the entropy of what is loosely bound.", "°C": [200, 300, 400], "forward": {"rev-vdW-DF2_zero_point_change_to_the_top_eV": -0.12, "rev-vdW-DF2_prefactor_over_the_top_at_300_°C_per_s": "1.2e+12", "log10_rate_constant_per_s": {"rev-vdW-DF2": [1.4, 3.2, 4.5], "r²SCAN+rVV10": [1.0, 3.0, 4.3], "optB88-vdW": [0.6, 2.6, 4.0], "RPBE": [0.2, 2.3, 3.8], "range": [1.2, 0.9, 0.7], "range_without_RPBE": [0.8, 0.6, 0.5]}}, "backward": {"rev-vdW-DF2_zero_point_change_to_the_top_eV": -0.13, "rev-vdW-DF2_prefactor_over_the_top_at_300_°C_per_s": "1.2e+12", "log10_rate_constant_per_s": {"rev-vdW-DF2": [2.5, 4.2, 5.3], "r²SCAN+rVV10": [2.6, 4.3, 5.4], "optB88-vdW": [1.8, 3.6, 4.9], "RPBE": [1.2, 3.1, 4.4], "range": [1.4, 1.2, 1.0], "range_without_RPBE": [0.8, 0.7, 0.5]}}}, "in_rev-vdW-DF2": {"apart": {"Hf(N(CH3)2)4(NH2)*": "Hf to 4 Hf and 1 N; N to 1 Hf (×4)", "Hf(HN(CH3)2)(N(CH3)2)3(NH)*": "Hf to 4 Hf and 1 N; N to 1 Hf (×4)"}, "along_the_path": {"before": {"eV_against_the_top_on_the_structures_mesh": -1.12, "parting_N38–H39_Å": 1.02, "forming_N33–H39_Å": 3.42, "bonded": "Hf to 4 Hf and 1 N; N to 1 Hf (×4)"}, "top": {"eV_against_the_top_on_the_structures_mesh": 0.0, "parting_N38–H39_Å": 1.31, "forming_N33–H39_Å": 1.4, "bonded": "Hf to 4 Hf and 1 N; N to 1 Hf (×4)"}, "after": {"eV_against_the_top_on_the_structures_mesh": -0.99, "parting_N38–H39_Å": 2.94, "forming_N33–H39_Å": 1.03, "bonded": "Hf to 4 Hf and 1 N; N to 1 Hf (×4)"}}, "at_the_top": {"bonds_to_the_slab_Å": {"Hf1–N(s)": [2.19], "Hf1–Hf(s)": [3.2, 3.22, 3.23, 3.27], "N6–Hf(s)": [2.32], "N15–Hf(s)": [2.38], "N24–Hf(s)": [2.29], "N38–Hf(s)": [2.19]}, "own_bonds_Å": {"Hf1–N6": 2.35, "C2–N6": 1.47, "N6–C7": 1.47, "Hf1–C11": 2.84, "Hf1–N15": 2.31, "C11–N15": 1.47, "N15–C16": 1.47, "Hf1–N24": 2.52, "C20–N24": 1.47, "N24–C25": 1.48, "Hf1–N33": 2.29, "C29–N33": 1.46, "N33–C34": 1.46, "Hf1–N38": 2.15, "Hf1–H39": 2.1, "N38–H39": 1.31}, "bader_charge_e": -1.18, "bader_charges_e": {"Hf1": 2.19, "C2": 0.32, "N6": -1.19, "C7": 0.3, "C11": 0.29, "N15": -1.21, "C16": 0.32, "C20": 0.31, "N24": -1.18, "C25": 0.28, "C29": 0.34, "N33": -1.14, "C34": 0.34, "N38": -1.42}, "work_function_eV": {"clean": 2.87, "with_it": 2.67}, "d_band_centre_of_the_bonded_atoms_when_clean_eV": 1.44, "largest_move_of_a_slab_atom_Å": 0.24, "wavenumbers_cm-1": "1348i 68 71 81 91 97 106 128 140 146 150 156 170 179 181 204 208 215 221 229 250 252 261 266 267 277 291 307 309 320 334 340 368 401 407 442 446 473 485 494 497 504 513 574 742 886 895 905 930 1007 1012 1020 1036 1058 1058 1070 1074 1075 1081 1083 1108 1111 1116 1117 1134 1186 1188 1188 1208 1351 1356 1360 1375 1381 1386 1394 1403 1409 1411 1413 1422 1425 1428 1431 1439 1442 1444 1446 1450 1459 1461 1467 1474 1480 1656 2667 2682 2803 2842 2845 2850 2851 2860 2873 2874 2877 2888 2891 2892 2902 2903 2921 2958 3018 3044 3049 3057 3072 3116 3359", "structure_Å": "Hf1 0.00 0.00 2.29; C2 -0.31 -3.33 2.71; H3 -0.39 -3.51 3.80; H4 0.75 -3.31 2.42; H5 -0.78 -4.24 2.25; N6 -1.02 -2.12 2.30; C7 -2.36 -2.26 2.91; H8 -2.33 -2.12 4.01; H9 -2.77 -3.27 2.72; H10 -3.05 -1.53 2.49; C11 -1.69 2.06 3.27; H12 -2.08 3.05 2.93; H13 -2.05 1.89 4.30; H14 -0.60 2.16 3.32; N15 -2.10 0.97 2.38; C16 -3.51 0.73 2.73; H17 -4.09 1.66 2.62; H18 -3.96 -0.05 2.10; H19 -3.61 0.38 3.78; C20 2.82 1.85 2.76; H21 2.90 1.99 3.86; H22 3.19 0.86 2.50; H23 3.52 2.63 2.33; N24 1.45 2.06 2.28; C25 1.09 3.42 2.72; H26 1.87 4.14 2.39; H27 0.12 3.74 2.30; H28 1.03 3.52 3.82; C29 0.87 0.96 5.36; H30 -0.01 1.02 6.02; H31 1.76 0.87 6.01; H32 0.94 1.91 4.82; N33 0.76 -0.17 4.44; C34 0.69 -1.40 5.24; H35 0.91 -2.27 4.62; H36 1.43 -1.38 6.06; H37 -0.31 -1.54 5.70; N38 1.86 -1.07 2.28; H39 1.68 -0.50 3.44; H40 2.25 -1.95 2.64; Hf(s) -1.11 -1.97 -0.01; Hf(s) 1.24 1.97 0.00; Hf(s) 2.05 -1.16 0.10; Hf(s) -1.90 1.19 0.02; N(s) 0.06 0.00 0.11"}}, "run_times": ["a search for a fragment's poses with the learned potential PET-MAD (160 atoms): 1,890 s on 16 vCPUs (AMD EPYC).", "a search for a step's saddles with the learned potential PET-MAD (160 atoms): 3,327 s on 16 vCPUs (Intel Xeon).", "rev-vdW-DF2 search for a saddle and its ends in our DFT code, with the learned potential PET-MAD choosing the steps (160 atoms): 4,279 s on 16 vCPUs (Intel Xeon).", "rev-vdW-DF2 relaxation of a slab in our DFT code (120 atoms): 125 s on 16 vCPUs (AMD EPYC).", "a run of our DFT code that needed more memory, 2 runs (120 to 160 atoms): 296 to 345 s each on 16 vCPUs (AMD EPYC).", "rev-vdW-DF2 single point on a slab in our DFT code, with a search for lower electronic states, 2 runs (120 to 160 atoms): 877 to 1,102 s each on 32 vCPUs (AMD EPYC, Intel Xeon).", "r²SCAN+rVV10 single point on a slab in our DFT code, with a search for lower electronic states, 2 runs (120 to 160 atoms): 590 to 994 s each on 16 vCPUs (AMD EPYC, Intel Xeon).", "optB88-vdW single point on a slab in our DFT code, with a search for lower electronic states, 2 runs (120 to 160 atoms): 323 to 375 s each on 16 vCPUs (AMD EPYC, Intel Xeon).", "RPBE single point on a slab in our DFT code, with a search for lower electronic states, 2 runs (120 to 160 atoms): 207 to 226 s each on 16 vCPUs (Intel Xeon).", "rev-vdW-DF2 single point on a slab in our DFT code, with a search for lower electronic states (120 atoms): 122 s on 16 vCPUs (AMD EPYC).", "searches for saddles and their ends with a learned potential, and not DFT (160 atoms): 31 s on one shared H100.", "rev-vdW-DF2 force constants of an adsorbate by finite differences in our DFT code, 7 runs (160 atoms): 1,937 to 6,737 s each on 16 vCPUs (AMD EPYC, Intel Xeon)."]}